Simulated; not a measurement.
{"formula": "CaYGaGe", "space_group": "Amm2", "property": "magnetic moments under pressure", "method": {"name": "r²SCAN, from cells of slightly less and more volume with the shape and atoms relaxed, at 0 K", "program": "dft", "known_error": "In our tests of r²SCAN on three strongly magnetic metals, the net moment's fall with pressure was within 12% of the measured one in two of them, but three times too small in YFe₂, and in 29 crystals whose d ln m/d ln V was 1 or more, another meta-GGA found no magnetic order in half, and typically differed by a factor of two in the rest."}, "caution": "The crystal's structure or ground state is in some doubt; see the notes after the results.", "structure": {"cell": {"a": 4.039, "b": 4.398, "c": 10.843}, "sites": [["Ca", "2a", 0, 0, 0], ["Y", "2b", 0.5, 0, 0.277], ["Ga", "2b", 0.5, 0, 0.5661], ["Ge", "2a", 0, 0, 0.7178]], "relaxed_in": "r²SCAN", "starting_structure": "a calculated one from the Alexandria database"}, "values": {"log_moment_slope_with_log_volume": -0.04, "hydrostatic_bulk_modulus_GPa": 62.3}, "ground_state": {"method": "r²SCAN", "program": "dft", "energy_above_hull_meV_per_atom": 42, "magnetic_order": "ferromagnetic", "kind_of_order_is_decided_in_this_method": false}, "notes_on_the_results": {"notes": ["With 2% less and more volume (steps of 0.02 in ln V), and the shape and atoms relaxed, in the same magnetic order, the pressure changes by +1.30 and −1.19 GPa, which is a bulk modulus of 62.3 GPa. Each 1% of volume changes a by 0.30%, b by 0.35% and c by 0.35%.", "The integral of the spin density's size, which is 0.07 μB per atom, changes by −0.05% when squeezed and by −0.22% when stretched, so d ln m/d ln V is −0.04. The net moment changes by +0.001 and −0.001 μB per formula unit.", "The remaining notes are on the crystal's structure and ground state.", "The magnetic order is undecided, since the lowest states are too close to rank with confidence. DFT often gives a metal weak moments that the real one lacks, so this one's may not be real."]}, "run_times": {"this_property": ["r²SCAN relaxation in a fixed cell, 6 runs (4 atoms, 2,160 k-points, spin-polarised): from 32 s (1 step) to 75 s (4 steps) on 16 vCPUs (AMD EPYC), summing to 5.3 min."]}}